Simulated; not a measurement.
{"formula": "Hf3ZrCo", "space_group": "Cmmm", "property": "optical response and colour of a metal", "method": {"name": "r²SCAN", "program": "dft", "known_error": "In our tests on 21 metals, its reflectance near 633 nm missed the measured one by 4 percentage points in the median, but by 19 to 28 in copper, TiN and AuAl₂, and in an earlier test by 38 in VN."}, "notes": ["The spectrum is that of independent particles, without local fields or spin–orbit coupling. The free electrons' damping isn't calculated, but taken as 0.1 eV. The transitions between bands are smeared by 0.1 eV, and their lifetimes, which would smooth peaks and dips, are left out.", "A reflectance is a flat surface's at normal incidence, and the colour is that of its mirror reflection in daylight. They and ε are means over polarisations. The film is free-standing and has that mean ε, and the sunlight is AM1.5G. The sphere is far smaller than the wavelength, and a value for a range is a mean over photon energy.", "The lowest plasmon is taken as the first energy at which ε₁ rises through zero with an ε₂ under 2, or under 5 if that zero is sharp. The strongest peak of energy loss can lie far higher. Over 8 eV ε₁ often grazes zero, so the plasmon can be many eV wide, and another zero could have counted. Its energy hasn't been tested against measurement.", "The remaining notes are on the crystal's structure and ground state.", "r²SCAN puts the magnetic metals Cr, Fe and Co too low in energy beside many of their compounds, so one that has been made can seem unstable, most of all where that element is among its competing phases."], "values": {"unscreened_plasma_energy_of_free_electrons_eV": 3.36, "least_unscreened_plasma_energy_over_polarisations_eV": 2.21, "polarisation_of_plasmon_and_onset": "along c", "lowest_plasmon_eV": 17.06, "interband_onset_eV": null, "reflectance_percent": {"450 nm": 53, "550 nm": 53, "633 nm": 55, "650 nm": 55}, "permittivity_at_633_nm": {"ε1": 0.32, "ε2": 23}, "interband_ε2": {"0.5 eV": 72, "0.75 eV": 49, "1 eV": 39, "1.25 eV": 31, "1.5 eV": 26, "2 eV": 23, "3 eV": 15, "5 eV": 8.7}, "colour_CIELAB": {"L*": 79, "a*": 0, "b*": 1, "C*": 1}, "sunlight_absorbed_by_an_opaque_piece_percent": 41, "daylight_through_a_10_nm_film_percent": 21, "width_of_hyperbolic_range_eV": 0.0, "absorption_of_a_small_sphere_in_water_um2_per_um3": {"400 to 700 nm": 14, "700 to 1350 nm": 5.0}, "mean_interband_ε2_from_800_to_2500_nm": 41}, "structure": {"cell": {"a": 8.909, "b": 13.714, "c": 3.288}, "sites": [["Hf", "2a", 0, 0, 0], ["Hf", "2c", 0.5, 0, 0.5], ["Hf", "8p", 0.1964, 0.3586, 0], ["Zr", "4j", 0, 0.1991, 0.5], ["Co", "4h", 0.2169, 0, 0.5]], "relaxed_in": "r²SCAN", "starting_structure": "a calculated one from the Alexandria database"}, "ground_state": {"method": "r²SCAN", "program": "dft", "energy_above_hull_meV_per_atom": 80, "magnetic_order": "none"}, "notes_on_the_results": {"notes": ["The free electrons' plasma energy is 3.36 eV (2.8 along a, 2.2 along b and 4.6 along c). The plasmon is given for light polarised along c, where the crystal conducts best. That polarisation's ε₁ first rises through zero at 1.80 eV, but with an ε₂ of 16 that is too damped to count as a plasmon. The lowest zero that is sharp, or has little loss, is the plasmon at 17.06 eV.", "For light polarised along c, the ε₂ of the transitions between bands is already over 1 at 0.3 eV, the lowest energy that is looked at, so no onset is given. A clear window, in which it stays under 1 just above the plasmon, is looked for only where the plasmon lies under 5 eV.", "At 633 nm, by axis, ε is −2.0 + 31i along a, 0.40 + 21i along b and 2.6 + 18i along c. Depending on the polarisation, it reflects 61% along a, 54% along b and 49% along c, a contrast of 12 points.", "The absorption of a small sphere of it in water has no strong, clear peak between 0.5 and 5 eV, but rises to 61 μm² per μm³ by 5 eV. The sphere's plasmon needs ε₁ near −3.5 and a small ε₂.", "From 0.34 eV to 1.80 eV, ε₁ is negative for one polarisation and positive for another, and that is the widest of several such stretches. But to count as hyperbolic it has to be larger in size than ε₂ in both, and no such range is 0.05 eV wide. Within that stretch it comes nearest at 0.60 eV, where ε is −15 + 67i along a, 18 + 55i along b and −55 + 78i along c."]}, "run_times": {"this_property": ["r²SCAN single point with independent-particle optics (10 atoms, 336 k-points, 168-point k-mesh for the optics, 217 bands, k·p interpolation between the k-points): 1.7 min on 4 vCPUs (AMD EPYC)."]}}